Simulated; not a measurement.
{"formula": "La2Mo3O12", "space_group": "P-42_1m", "property": "surface energy and band edges", "of": {"face": "(0 0 1)", "termination": "O, with Mo at 1.75 Å beneath it as cut"}, "method": {"name": "r²SCAN on a slab, with HSE06 for the band edges that are marked so", "program": "dft", "known_error": "In our tests on ten faces, ionisation energies were on average 0.4 eV off in HSE06 and 0.8 in r²SCAN, and up to 1.1 and 1.7 too low (MgO), and seven faces' affinities 0.3 and 0.4 eV off on average, and up to 0.9 and 1.2; the surface energy is untested."}, "notes": ["The band edges are the crystal's own, and leave out the face's states in the gap.", "The cut isn't flat, but goes round some atoms.", "The cut breaks 6.8 La–O (2.45 Å) bonds per nm², for the two new faces together.", "The slab is bare and stoichiometric. A learned potential (PET-OMat) chose its cut and starting positions, from which r²SCAN relaxed it, with its middle held. A reconstruction may have been missed.", "The remaining notes are on the crystal's structure and ground state.", "In a wide-gap oxide of Ti, V, Nb, Ta, Mo or W, the gap in r²SCAN is typically 0 to 15% below the measured edge of absorption, by our tests."], "values": {"surface_energy_J_per_m2": 0.5, "ionisation_energy_eV": 8.98, "electron_affinity_eV": 4.81, "ionisation_energy_hse06_eV": 9.73, "electron_affinity_hse06_eV": 4.51, "gap_at_face_eV": 3.79, "filled_surface_states_above_valence_top_eV": 0.38, "tensile_surface_stress_averaged_over_directions_N_per_m": 1.3, "outer_atoms_move_out_from_slab_middle_A": {"O": -0.03}}, "structure": {"cell": {"a": 7.67, "c": 10.978}, "sites": [["La", "4e", 0.1911, 0.6911, 0.262], ["Mo", "2a", 0, 0, 0], ["Mo", "4e", 0.2101, 0.7101, 0.6447], ["O", "4e", 0.1984, 0.6984, 0.4854], ["O", "4e", 0.3701, 0.8701, 0.6887], ["O", "8f", 0.0065, 0.7739, 0.7025], ["O", "8f", 0.0419, 0.8174, 0.0931]], "relaxed_in": "r²SCAN", "starting_structure": "a guess, made by putting other elements into another crystal's structure, and relaxing or resizing it with learned potentials", "slab": {"atoms": 68, "thickness_A": 22.0, "surface_cell": {"a": 7.67, "b": 7.67, "gamma": 90.0}}}, "ground_state": {"method": "r²SCAN", "program": "dft", "energy_above_hull_meV_per_atom": 16, "magnetic_order": "none"}, "notes_on_the_results": {"notes": ["The remaining notes are on the crystal's structure and ground state.", "The crystal lies 16 meV per atom above another structure of this formula, in space group C2/c."]}, "run_times": {"this_property": ["The learned potential PET-OMat, first guess at the structure, which DFT may not use (34 atoms): 14 s on 4 vCPUs (AMD EPYC).", "The learned potential PET-OMat, screening and relaxations of candidate slabs, 5 runs: from 2.0 min (at most 128 atoms, 1 face) to 8.9 min (at most 200 atoms, 3 faces) on 16 vCPUs (AMD EPYC), summing to 27 min.", "r²SCAN relaxation in a fixed cell, 5 runs (cell with vacuum): from 15 s (34 atoms, 9 k-points, 5 steps) to 2.1 min (102 atoms, 6 k-points, 11 steps) on 16 vCPUs (AMD EPYC), summing to 5.0 min.", "r²SCAN single point, 7 runs: from 18 s (68 atoms, 9 k-points, cell with vacuum) to 9.9 min (102 atoms, 40 k-points, cell with vacuum) on 16 vCPUs, summing to 16 min.", "r²SCAN single point, 5 runs (34 atoms): from 18 s (4 k-points, cell with vacuum) to 28 s (24 k-points) on 4 vCPUs (AMD EPYC), summing to 2.0 min.", "r²SCAN single point with band energies, 2 runs (cell with vacuum): 34 s (68 atoms, 9 k-points, bands at 10 k-points) and 2.2 min (102 atoms, 6 k-points, bands at 14 k-points) on 16 vCPUs (AMD EPYC).", "r²SCAN single point with band energies, 2 runs (34 atoms, bands at 1 k-point): 13 s (8 k-points) and 18 s (18 k-points) on 4 vCPUs (AMD EPYC).", "HSE06 single point with band energies (34 atoms, 8 k-points, bands at 2 k-points): 54 s on 16 vCPUs (AMD EPYC).", "HSE06 single point (34 atoms, 4 k-points, cell with vacuum): 27 s on 16 vCPUs (AMD EPYC).", "Together these used 14 vCPU-hours.", "These runs were for 4 cuts of its faces together."]}}